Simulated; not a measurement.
{"formula": "NiP", "space_group": "Cmc2_1", "property": "surface energy and work function", "of": {"face": "(1 1 0)", "termination": "Ni, with P at 0.32 Å beneath it as cut"}, "method": {"name": "r²SCAN on a slab", "program": "dft", "known_error": "In our r²SCAN tests, work functions were 0.2 eV too low on average and up to 0.7 (37 faces of 16 crystals), and five elements' mean surface energies within 21% of measurement; compounds' are untested."}, "notes": ["The slab has no spin, so any moment that Ni would take up at the face is left out.", "The surface stress is rough: in our test on one face of a metal, it went from 0.8 to 1.9 N/m with the mesh and the thickness.", "The cut breaks 27.7 Ni–P (2.25 to 2.32 Å) and 6.9 Ni–Ni (2.74 Å) bonds per nm², for the two new faces together.", "The slab is bare and stoichiometric. A learned potential (PET-OMat) chose its cut and starting positions, from which r²SCAN relaxed it. A reconstruction may have been missed, and no other thickness was tried."], "structure": {"cell": {"a": 10.098, "b": 5.89, "c": 4.941}, "sites": [["Ni", "4a", 0, 0.0527, 0], ["Ni", "8b", 0.1463, 0.4437, 0.0303], ["P", "4a", 0, 0.3115, 0.3423], ["P", "8b", 0.1602, 0.1876, 0.6934]], "relaxed_in": "r²SCAN", "starting_structure": "a calculated one from the Materials Project", "slab": {"atoms": 36, "thickness_A": 15.3, "surface_cell": {"a": 4.94, "b": 5.85, "gamma": 90.0}}}, "values": {"surface_energy_J_per_m2": 1.25, "work_function_eV": 4.83, "tensile_surface_stress_averaged_over_directions_N_per_m": 0.2, "outer_atoms_move_out_from_slab_middle_A": {"Ni": -0.68}}, "ground_state": {"method": "r²SCAN", "program": "dft", "energy_above_hull_meV_per_atom": 45, "magnetic_order": "none"}, "notes_on_the_results": {"notes": ["Relaxing forms new Ni–P bonds of 2.20 Å in place of severed ones.", "The remaining notes are on the crystal's structure and ground state.", "Another structure of this formula, a measured one (COD 1537574) in space group Pbca, lies 28 meV per atom below the crystal."]}, "run_times": {"this_property": ["The learned potential PET-OMat, first guess at the structure, which DFT may not use (12 atoms): 8 s on 4 vCPUs (AMD EPYC).", "The learned potential PET-OMat, screening and relaxations of candidate slabs, 3 runs (at most 112 atoms): from 87 s (1 face) to 5.4 min (13 faces) on 16 vCPUs (AMD EPYC), summing to 9.5 min.", "r²SCAN relaxation in a fixed cell, 5 runs (36 atoms, cell with vacuum): from 41 s (56 k-points, 5 steps) to 2.1 min (49 k-points, 7 steps) on 16 vCPUs, summing to 6.2 min.", "r²SCAN single point, 8 runs: from 23 s (12 atoms, 1,400 k-points) to 87 s (36 atoms, 100 k-points, cell with vacuum) on 16 vCPUs (AMD EPYC), summing to 7.1 min.", "Together these used 6.1 vCPU-hours.", "These runs were for 5 cuts of its faces together."]}}